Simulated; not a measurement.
{"fragment": "CCHC", "formula": "C3H", "covered_by": "CO*, 4 in the cell, or 3.9 a nm²", "face": "Ru(0001)", "about": "Part of a network of reactions for the thermal atomic layer deposition of Ru on itself. The slab was cut from the crystal at rev-vdW-DF2's lattice (a = 2.711, c = 4.276 Å), and is 6.4 Å thick, with its lowest 50% of atoms held. In rev-vdW-DF2's tests of this slab with Cl, CO and an adatom, a finer k-mesh than the energies' moved an energy of adsorption by up to 0.01 eV (0.5%), a wider cell (where the site was the same) by 0.01 eV (0.6%), and more held layers by 0.07 eV (3.3%), where the percentages are of those energies' mean size.", "method": "Plane-wave PAW DFT in our DFT code. rev-vdW-DF2 made the structures and vibrations, from starts that learned potentials proposed, and r²SCAN+rVV10, optB88-vdW and RPBE are single points on those structures. optB88-vdW is close kin to rev-vdW-DF2, so their agreement shows little. RPBE has no dispersion, so it binds large fragments too weakly, to the slab and to each other. A star marks what is adsorbed. Energies are electronic, with no zero-point energy unless they say so. PET-MAD ran with D3 dispersion. The slab is Ru64, with its lowest 32 atoms held, in a cell of 1.02 nm² by 22.5 Å, with a dipole correction. Its k-mesh is 2×2 shifted for structures and 3×3 shifted for energies, which are extrapolated from a Gaussian smearing of 0.2 eV. Each energy had a search for lower electronic states. rev-vdW-DF2's also tested for a magnet, and the other methods have spin only where it found one. In a bond or a structure the slab's atoms are marked (s) and the layer's (l), and z is from the slab's highest atom under the layer alone. Atoms count as bonded within 1.22 times the sum of their covalent radii plus 0.1 Å, and hollows of different stacking aren't told apart. Wavenumbers are with the slab held still, so by the reduced mass the stretch of a bond to one of its atoms is too low, by up to about half where that atom is much the lighter. The layer is held still too, so the stretch of a heavy atom's bond to one of its light atoms can be several times too low. The layer's copies are spectators, and whatever the equation names is added to them. Every structure has that same count, which stay whole on the slab but are arranged anew, and its energy is taken against the layer alone, as its own search arranged it, which needn't be the lowest way. What is added can squeeze the spectators into the rest of a small cell, which can cost more than on a wide face at this coverage. Only a metal atom that is added, bare or in a complex, may bond to spectators, and not if one of its ligands is their like. Any other bond to one counts as another species, and so as another step. Whether such a layer would form, or last at a process's temperature, isn't tested here.", "the_layer_alone_in_rev-vdW-DF2": {"copies_by_their_bonds": {"C to 1 Ru": 4}}, "known_errors": ["Against 9 binding energies of H, O and small molecules on Ru, Rh and Ir, derived from measurements, the mean absolute error was 0.33 eV (29% of the mean size) in rev-vdW-DF2, 0.49 (43%) in r²SCAN+rVV10, 0.33 (29%) in optB88-vdW and 0.29 (25%) in RPBE. In rev-vdW-DF2, all of them were too strong. RPBE's error is mostly that of NH₃ and two alkanes, which it binds too weakly or not at all. In rev-vdW-DF2, 7 differences between them of over 0.2 eV (0.61 on average) were 25% off, and 100% had the right sign. So rev-vdW-DF2 missed our pass mark (0.2 eV and 25%, with differences under 50% off and 85% right in sign). Trends between faces are barely tested. No measured case had a halogen, a precursor or a large ligand, or was on Mo or a compound.", "That check is of clean faces. Among spectators only two values were checked, water's binding among O on Ru and CO's barrier to burning among O on Rh (with 0.44 of a layer, against the measured 0.5), and the mean absolute error was 0.18 eV (20% of the mean size) in rev-vdW-DF2, 0.33 (37%) in r²SCAN+rVV10, 0.18 (21%) in optB88-vdW and 0.27 (30%) in RPBE. These are too few for a pass.", "A lower arrangement may exist. A fragment that is no step's reactant has seldom had such a start.", "Of 161 random states and tops on covered faces, a search twice as long from another seed found one lower by over 0.1 eV for 29 (18%), by 1.12 eV at most, and only a higher one for 25. It found one for 1 of the 2 that had none.", "In 14 random cases with no spin in the narrower cells, VASP's r²SCAN+rVV10 gave the saddles' heights over their two ends within 0.008 eV of this program's on average (1.0% of their mean size), and 0.04 eV at worst."], "search": "The learned potential PET-MAD relaxed 72 starts, and then 32 changes to the lowest. Some were set aside, as it broke up (15 starts); it left the surface (1 start). Another learned potential relaxed the lowest again. DFT relaxed 5 of the proposed structures.", "reaction": "3 CH4(g) → CCHC* + 5.5 H2(g)", "its_energy_eV": {"covered": {"rev-vdW-DF2": 3.29, "r²SCAN+rVV10": 3.69, "optB88-vdW": 3.5, "RPBE": 4.64, "range": "1.35 eV, 36% of their mean size (0.40 eV without RPBE)", "signs": "agree"}, "clean": {"rev-vdW-DF2": 3.27, "r²SCAN+rVV10": 3.6, "optB88-vdW": 3.42, "RPBE": 4.3}}, "rise_from_the_clean_face_eV": {"rev-vdW-DF2": 0.03, "r²SCAN+rVV10": 0.09, "optB88-vdW": 0.08, "RPBE": 0.34, "range": "0.31 eV, 230% of their mean size (0.06 eV without RPBE)", "signs": "too near zero to tell"}, "in_rev-vdW-DF2": {"bonded": "C to 3 Ru (×2); C to 1 Ru", "bonded_on_the_clean_face": "C to 3 Ru (×2); C to 1 Ru", "bonds_to_the_slab_Å": {"C1–Ru(s)": [1.99, 2.08, 2.08], "C2–Ru(s)": [2.15], "C4–Ru(s)": [1.98, 2.07, 2.09]}, "own_bonds_Å": {"C1–C2": 1.46, "C2–H3": 1.1, "C2–C4": 1.46}, "bader_charge_e": -0.88, "bader_charges_e": {"C1": -0.47, "C2": -0.07, "H3": 0.1, "C4": -0.44}, "work_function_eV": {"the_layer_alone": 5.94, "with_it": 5.9}, "wavenumbers_cm-1": "306 324 436 484 492 535 627 823 1038 1104 1170 3038", "to_the_nearest_spectators_Å": ["C4–C(l) 2.95", "C2–C(l) 3.41", "C4–C(l) 3.45"], "structure_Å": "C1 0.00 0.00 1.19; C2 0.26 1.25 1.90; H3 -0.37 1.62 2.72; C4 1.25 2.08 1.22; Ru(s) -1.49 -0.84 0.01; Ru(s) -0.18 1.55 -0.19; Ru(s) 1.30 -0.85 -0.06; Ru(s) 2.63 1.51 -0.08; Ru(s) 1.24 3.85 0.11; C(l) -0.05 4.72 1.41; C(l) -3.14 1.55 1.85; C(l) 4.06 3.96 1.87"}, "run_times": ["a search for a fragment's layers with the learned potential PET-MAD (104 atoms): 2,716 s on 16 vCPUs (AMD EPYC).", "anneals by molecular dynamics, and relaxations with a learned potential, and not DFT (72 atoms): 202 s on one shared H100.", "relaxations with a learned potential, and not DFT, 2 runs (72 to 76 atoms): 1 to 4 s each on one shared H100.", "rev-vdW-DF2 relaxation of a slab in our DFT code, 9 runs (72 to 76 atoms): 74 to 234 s each on 16 vCPUs (AMD EPYC, Intel Xeon).", "rev-vdW-DF2 single point on a slab in our DFT code, with a search for lower electronic states, 3 runs (72 to 76 atoms): 20 to 287 s each on 16 vCPUs (AMD EPYC, Intel Xeon).", "a search for a fragment's poses with the learned potential PET-MAD (68 atoms): 120 s on 16 vCPUs (AMD EPYC).", "a search for a fragment's poses among spectators with the learned potential PET-MAD (76 atoms): 242 s on 16 vCPUs (AMD EPYC).", "r²SCAN+rVV10 single point on a slab in our DFT code, with a search for lower electronic states, 2 runs (72 to 76 atoms): 102 to 427 s each on 16 vCPUs (AMD EPYC, Intel Xeon).", "optB88-vdW single point on a slab in our DFT code, with a search for lower electronic states, 2 runs (72 to 76 atoms): 41 to 83 s each on 16 vCPUs (AMD EPYC, Intel Xeon).", "RPBE single point on a slab in our DFT code, with a search for lower electronic states, 2 runs (72 to 76 atoms): 32 to 70 s each on 16 vCPUs (AMD EPYC).", "rev-vdW-DF2 force constants of an adsorbate by finite differences in our DFT code (76 atoms): 1,108 s on 16 vCPUs (Intel Xeon)."]}